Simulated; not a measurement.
{"formula": "Ba12AgAu6", "space_group": "Im-3", "property": "relaxed structure and formation energy", "method": {"name": "r²SCAN", "program": "dft", "known_error": "On alloys and other crystals with few anions or none in our tests, it missed measured formation enthalpies by 0.05 eV per atom and volumes by 1.5% on average. Its competing phases and elements may have used any of our builds. Put on one zero, their energies agreed within 0.13 meV per atom in nine of ten, but about one magnetic run in fifty ended in another state."}, "notes": ["A learned potential took the relaxation's first steps, and DFT finished it. No distortion of lower symmetry was looked for, except any that an order of spins or orbitals brings, so the crystal may be unstable against one.", "The values with spin–orbit coupling rest on a further run, with no atom moved and the spins started along c. All the others leave it out.", "The hull is built from a list of measured and predicted phases of these elements, in the same method. Most of those were relaxed by a learned potential and then loosely by DFT, which in a few left the potential's cell as it was.", "In our tests the cohesive energies of 22 transition metals missed by 0.4 eV per atom on average, and a compound carries its elements' errors in proportion.", "The states at the Fermi level are averaged over about 0.1 eV.", "The formation energy is relative to bcc Ba, fcc Ag and fcc Au.", "Our list of phases has no other structure of this formula, so none was compared."], "caution": "Some of these results are doubtful; see the notes after them.", "structure": {"cell": {"a": 11.734}, "sites": [["Ba", "24g", 0, 0.1778, 0.3108], ["Ag", "2a", 0, 0, 0], ["Au", "12e", 0.126, 0, 0.5]], "relaxed_in": "r²SCAN", "before_relaxation": {"source": "a calculated one from the Alexandria database", "space_group": "Im-3", "cell": {"a": 11.791}, "sites": [["Ba", "24g", 0, 0.179, 0.3079], ["Ag", "2a", 0, 0, 0], ["Au", "12e", 0.1253, 0, 0.5]]}}, "values": {"formation_energy_eV_per_atom": -0.506, "energy_above_hull_meV_per_atom": 50, "cohesive_energy_eV_per_atom": 3.02, "band_gap_eV": 0.0, "states_at_fermi_level_per_eV_per_atom": 0.94, "unenhanced_sommerfeld_coefficient_mJ_per_K2_per_mol_of_atoms": 2.21, "density_g_per_cm3": 6.04, "volume_Å3_per_atom": 42.52, "magnetic_order": "ferromagnetic", "kind_of_order_is_decided_in_this_method": false, "net_moment_μB_per_formula_unit": 0.65, "formation_energy_with_spin_orbit_eV_per_atom": -0.506, "band_gap_with_spin_orbit_eV": 0.0, "dimensions_of_bonding": 3, "is_polar": false, "nearest_neighbours_Å": {"Au–Au": 2.96, "Ba–Au": 3.2, "Ba–Ag": 4.2}, "neighbours": {"Ba": "3 Au (1 at 3.20 and 2 at 3.39 Å), 1 Ba at 4.17 Å and 1 Ag at 4.20 Å", "Ag": "12 Ba at 4.20 Å [icosahedron]", "Au": "1 Au at 2.96 Å and 6 Ba (2 at 3.20 and 4 at 3.39 Å)"}, "lowest_mixture_of_other_formulas": [{"formula": "Ba2Au", "space_group": "Fd-3m", "share_of_atoms": 0.632, "formation_energy_eV_per_atom": -0.562, "structure_is_from": "Alexandria"}, {"formula": "Ba3Au2", "space_group": "R-3", "share_of_atoms": 0.263, "formation_energy_eV_per_atom": -0.657, "structure_is_from": "the Materials Project"}, {"formula": "BaAg", "space_group": "Pnma", "share_of_atoms": 0.105, "formation_energy_eV_per_atom": -0.267, "structure_is_from": "the Materials Project"}], "energy_above_that_mixture_meV_per_atom": 50}, "notes_on_the_results": {"notes": ["The magnetic order is undecided, since a rougher run with opposed spins, which are slight within the atomic spheres, ended near or below parallel spins and wasn't followed up. DFT often gives a metal weak moments that the real one lacks, so this one's may not be real.", "Its states at the Fermi level have no value with spin–orbit coupling, since the ground state and the further runs with it and without it don't all have the same net moment, which may or may not be the coupling's doing."]}, "run_times": {"relaxation_and_ground_state": ["The learned potential PET-MAD, first guess at the structure, which DFT may not use (19 atoms): 16 s on 4 vCPUs (Intel Xeon).", "r²SCAN single point, 2 runs (19 atoms): 19 s (4×4×4 k-mesh, light settings) and 55 s (3×3×3 k-mesh, spin-polarised) on 4 vCPUs (Intel Xeon).", "r²SCAN single point, 7 runs (spin-polarised, light settings): from 14 s (19 atoms, 4×4×4 k-mesh) to 1.8 min (38 atoms, 32 k-points) on 16 vCPUs, summing to 6.8 min.", "r²SCAN relaxation, 4 runs (19 atoms): from 43 s (5×5×5 k-mesh, 4 steps) to 95 s (4×4×4 k-mesh, spin-polarised, 7 steps) on 16 vCPUs (Intel Xeon), summing to 4.5 min.", "r²SCAN single point with band energies (19 atoms, 5×5×5 k-mesh, bands at 23 k-points, spin-polarised): 48 s on 16 vCPUs (Intel Xeon).", "r²SCAN single point with density of states (19 atoms, 3×3×3 k-mesh, 6×6×6 k-mesh for the density of states, spin-polarised): 33 s on 16 vCPUs (Intel Xeon).", "r²SCAN+SOC single point with density of states (19 atoms, 3×3×3 k-mesh, 6×6×6 k-mesh for the density of states): 2.9 min on 16 vCPUs (Intel Xeon).", "Together these used 4.3 vCPU-hours."]}}